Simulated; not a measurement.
{"film": "amorphous InGaZnO₄ of low density (5.53 g/cm³)", "defect": "none", "method": "Plane-wave PAW DFT in VASP 6.6.1, with the potentials In_d, Ga_d_GW, Zn, O and H, at 450 eV, in a periodic amorphous cell of about 72 metal atoms, made self-consistent at the one k-point (¼, ¼, ¼). Each run begins with a rough one in PBEsol, which in a charged cell gives a BRMIX warning, as it starts from neutral atoms. Every run is a single point at a structure that r²SCAN relaxed in our DFT code, in a cell that a learned potential had quenched. The O K edge is the absorption of X-rays by one O's 1s electron, in the dipole approximation, as the mean of three polarisations. The cell is made self-consistent, without spin, with a whole 1s electron or half of one taken from that O and from the cell, in the meta-GGA r²SCAN or LAK. With that density held, the empty levels are found at four special k-points. A line's energy is its level, plus the cost in total energy of the whole hole in the same functional, plus one constant for each method, which puts crystalline ZnO's highest peak at 537.6 eV, the median of seven published spectra, which span 1.1 eV. Lines are Gaussians, 1 eV wide at half height, and there are no vibrations or excitations of a second electron. Everything is for 528 to 548 eV. The edge is where the cross-section first reaches 0.25 Mb, the mean energy is weighted by it, and a peak is a maximum that stands out by 3% of the highest. An initial-state shift is the depth of r²SCAN's 1s level with no hole, less the mean in the perfect cell. The O were drawn at random. In, Ga and Zn count as bonded to O within 2.65, 2.35 and 2.5 Å, and to H within 2.45, 2.2 and 2.25, and H to O within 1.3.", "film's_making": "The film is modelled by 8 cubic, periodic and stoichiometric cells of 168 atoms, with no surface and no hydrogen of their own. A learned potential cooled each from a melt, at 10 K/ps from 1,900 to 700 K, in a swollen box that it then released, which left it less dense, with wider voids. r²SCAN relaxed the cells to zero pressure, though a cube keeps a shear stress of about 1 GPa, and aged them: it put a vacancy (neutral, and +2) or a proton at each O, or a hydride beside each metal atom, relaxed, undid that and relaxed again, and kept any form that was over 0.04 eV lower with no O–O or metal–metal bond. A wider search can still find lower ones. A sputtered or ALD film isn't made so, and its structure may differ.", "known_errors": "At three sites in r²SCAN with a whole hole, a 3×3×3 mesh in place of the four k-points changed the cross-section by 1% on average, and moved the edge and peaks by at most 0.1 eV, though a faint peak can come or go. No larger cell was tried, and no second code has repeated a spectrum.", "lab_check": "Six measured peaks of crystalline β-Ga₂O₃, In₂O₃ and Mg(OH)₂ were compared with our nearest ones. On the scale that we had fixed beforehand, from the highest peaks of ZnO and MgO, r²SCAN's with a whole hole were 1.0 eV off on average, or 30% of the peaks' spacing, which misses our bar of 15%. That matched different peaks of MgO, so after seeing the spectra we set the scale here on ZnO alone. On it the miss is 0.5 eV (15%) with a whole hole in either functional, which is no fresh test. Half a hole does as well on the oxides, but gives no separate first peak in the hydroxide. The heights weren't checked, and we found no measured spectrum of a film like these or of a defect.", "series": "O K edges: perfect cells of amorphous InGaZnO₄ of low density (5.53 g/cm³)", "cell": {"name": "cell 2", "atoms": "In24 Ga24 Zn24 O96", "side_Å": 12.94, "film's_density_g/cm³": 5.53}, "atoms": [{"O": "atom 151", "neighbours_(and_how_many_O_each_metal_has)": "Ga at 1.85 Å (4 O), Ga at 1.87 Å (4 O), Zn at 2.02 Å (4 O)", "initial-state_shift_in_r²SCAN_eV": 0.29, "cross-section_in_Mb_at_every_0.5_eV_from_528_eV": {"r²SCAN, whole hole": "0.00 0.00 0.00 0.00 0.00 0.00 0.01 0.04 0.12 0.31 0.57 0.77 0.87 0.89 1.00 1.16 1.17 1.03 0.95 0.88 0.68 0.57 0.58 0.59 0.59 0.57 0.47 0.35 0.29 0.30 0.36 0.41 0.40 0.39 0.39 0.34 0.30 0.31 0.32 0.31 0.32"}, "peaks_in_eV_(and_Mb)": {"r²SCAN, whole hole": "535.7 (1.19), 543.6 (0.41)", "r²SCAN, half a hole": "535.8 (1.29), 540.0 (0.87), 543.1 (0.51)", "LAK, whole hole": "535.7 (1.19), 543.6 (0.41)"}, "edge_eV": {"r²SCAN, whole hole": 532.37, "r²SCAN, half a hole": 532.41, "LAK, whole hole": 532.29}, "mean_energy_eV": {"r²SCAN, whole hole": 538.51, "r²SCAN, half a hole": 538.93, "LAK, whole hole": 538.45}}, {"O": "atom 94", "neighbours_(and_how_many_O_each_metal_has)": "Ga at 1.85 Å (4 O), Zn at 1.93 Å (4 O), In at 2.11 Å (5 O), Zn at 2.41 Å (5 O)", "initial-state_shift_in_r²SCAN_eV": -0.07, "cross-section_in_Mb_at_every_0.5_eV_from_528_eV": {"r²SCAN, whole hole": "0.00 0.00 0.00 0.00 0.00 0.01 0.03 0.09 0.23 0.41 0.64 0.77 0.73 0.68 0.71 0.73 0.78 0.90 0.90 0.87 0.86 0.80 0.74 0.82 0.89 0.80 0.64 0.51 0.42 0.33 0.27 0.27 0.29 0.30 0.31 0.31 0.30 0.30 0.31 0.34 0.35"}, "peaks_in_eV_(and_Mb)": {"r²SCAN, whole hole": "533.5 (0.77), 536.7 (0.92), 540.0 (0.89)", "r²SCAN, half a hole": "537.8 (1.03), 540.0 (1.19)", "LAK, whole hole": "533.5 (0.76), 536.5 (0.93), 540.0 (0.86)"}, "edge_eV": {"r²SCAN, whole hole": 532.08, "r²SCAN, half a hole": 531.93, "LAK, whole hole": 532.04}, "mean_energy_eV": {"r²SCAN, whole hole": 538.67, "r²SCAN, half a hole": 539.03, "LAK, whole hole": 538.64}}, {"O": "atom 86", "neighbours_(and_how_many_O_each_metal_has)": "Ga at 1.87 Å (4 O), Zn at 1.88 Å (4 O), Ga at 2.07 Å (5 O), Zn at 2.20 Å (4 O)", "initial-state_shift_in_r²SCAN_eV": 0.5, "cross-section_in_Mb_at_every_0.5_eV_from_528_eV": {"r²SCAN, whole hole": "0.00 0.00 0.00 0.00 0.00 0.00 0.01 0.04 0.13 0.28 0.46 0.66 0.82 0.94 1.11 1.23 1.29 1.18 0.88 0.66 0.60 0.58 0.55 0.55 0.51 0.51 0.54 0.54 0.52 0.47 0.42 0.38 0.37 0.36 0.38 0.39 0.37 0.35 0.34 0.33 0.35"}, "peaks_in_eV_(and_Mb)": {"r²SCAN, whole hole": "536.0 (1.29), 541.1 (0.54)", "r²SCAN, half a hole": "536.1 (1.43), 540.8 (0.72)", "LAK, whole hole": "536.0 (1.24), 541.3 (0.54)"}, "edge_eV": {"r²SCAN, whole hole": 532.41, "r²SCAN, half a hole": 532.45, "LAK, whole hole": 532.25}, "mean_energy_eV": {"r²SCAN, whole hole": 538.72, "r²SCAN, half a hole": 539.07, "LAK, whole hole": 538.67}}, {"O": "atom 104", "neighbours_(and_how_many_O_each_metal_has)": "Ga at 1.91 Å (5 O), Zn at 1.92 Å (4 O), In at 2.13 Å (5 O)", "initial-state_shift_in_r²SCAN_eV": -0.43, "cross-section_in_Mb_at_every_0.5_eV_from_528_eV": {"r²SCAN, whole hole": "0.00 0.00 0.00 0.00 0.01 0.04 0.12 0.28 0.48 0.69 0.81 0.85 0.91 0.83 0.69 0.71 0.68 0.59 0.57 0.55 0.50 0.47 0.48 0.52 0.55 0.61 0.64 0.58 0.54 0.50 0.43 0.47 0.57 0.60 0.55 0.48 0.43 0.39 0.37 0.36 0.35"}, "peaks_in_eV_(and_Mb)": {"r²SCAN, whole hole": "534.0 (0.92), 535.6 (0.72), 540.9 (0.64), 544.4 (0.60)", "r²SCAN, half a hole": "534.3 (1.01), 540.8 (0.82), 544.5 (0.70)", "LAK, whole hole": "534.0 (0.87), 535.5 (0.72), 541.0 (0.61), 544.3 (0.60)"}, "edge_eV": {"r²SCAN, whole hole": 531.42, "r²SCAN, half a hole": 531.24, "LAK, whole hole": 531.31}, "mean_energy_eV": {"r²SCAN, whole hole": 538.86, "r²SCAN, half a hole": 539.06, "LAK, whole hole": 538.79}}, {"O": "atom 121", "neighbours_(and_how_many_O_each_metal_has)": "Ga at 1.82 Å (4 O), Zn at 1.99 Å (4 O), In at 2.10 Å (5 O)", "initial-state_shift_in_r²SCAN_eV": -0.54, "cross-section_in_Mb_at_every_0.5_eV_from_528_eV": {"r²SCAN, whole hole": "0.00 0.00 0.00 0.00 0.01 0.03 0.09 0.23 0.37 0.49 0.68 0.91 1.05 0.89 0.69 0.72 0.78 0.79 0.71 0.62 0.59 0.66 0.74 0.75 0.70 0.57 0.45 0.37 0.35 0.33 0.28 0.27 0.30 0.36 0.42 0.47 0.47 0.42 0.39 0.40 0.40"}, "peaks_in_eV_(and_Mb)": {"r²SCAN, whole hole": "534.0 (1.05), 536.3 (0.79), 539.3 (0.75), 545.7 (0.48)", "r²SCAN, half a hole": "534.2 (1.03), 536.3 (0.93), 539.4 (0.96), 545.4 (0.52)", "LAK, whole hole": "533.9 (1.02), 535.8 (0.80), 539.3 (0.70), 545.7 (0.48)"}, "edge_eV": {"r²SCAN, whole hole": 531.57, "r²SCAN, half a hole": 531.51, "LAK, whole hole": 531.53}, "mean_energy_eV": {"r²SCAN, whole hole": 538.59, "r²SCAN, half a hole": 538.86, "LAK, whole hole": 538.54}}, {"O": "atom 160", "neighbours_(and_how_many_O_each_metal_has)": "Ga at 1.85 Å (4 O), Ga at 1.90 Å (4 O), In at 2.16 Å (6 O)", "initial-state_shift_in_r²SCAN_eV": 0.37, "cross-section_in_Mb_at_every_0.5_eV_from_528_eV": {"r²SCAN, whole hole": "0.00 0.00 0.00 0.00 0.00 0.00 0.01 0.02 0.08 0.21 0.39 0.60 0.93 1.32 1.36 1.07 0.94 0.99 0.93 0.78 0.71 0.69 0.61 0.60 0.60 0.53 0.46 0.40 0.34 0.30 0.28 0.29 0.33 0.39 0.41 0.38 0.35 0.31 0.30 0.30 0.29"}, "peaks_in_eV_(and_Mb)": {"r²SCAN, whole hole": "534.8 (1.40), 536.6 (0.99), 544.9 (0.41)", "r²SCAN, half a hole": "534.9 (1.27), 536.6 (1.28), 539.4 (0.91), 544.4 (0.47)", "LAK, whole hole": "534.8 (1.40), 544.9 (0.41)"}, "edge_eV": {"r²SCAN, whole hole": 532.62, "r²SCAN, half a hole": 532.67, "LAK, whole hole": 532.59}, "mean_energy_eV": {"r²SCAN, whole hole": 538.51, "r²SCAN, half a hole": 538.89, "LAK, whole hole": 538.51}}, {"O": "atom 114", "neighbours_(and_how_many_O_each_metal_has)": "Ga at 1.82 Å (4 O), Zn at 1.96 Å (4 O), In at 2.05 Å (5 O)", "initial-state_shift_in_r²SCAN_eV": 0.17, "cross-section_in_Mb_at_every_0.5_eV_from_528_eV": {"r²SCAN, whole hole": "0.00 0.00 0.00 0.00 0.00 0.00 0.03 0.09 0.19 0.33 0.54 0.83 0.97 0.97 1.04 1.01 0.86 0.76 0.69 0.68 0.82 0.86 0.72 0.59 0.54 0.49 0.44 0.45 0.44 0.36 0.31 0.32 0.34 0.36 0.39 0.39 0.38 0.36 0.33 0.31 0.30"}, "peaks_in_eV_(and_Mb)": {"r²SCAN, whole hole": "535.2 (1.05), 538.3 (0.87), 545.4 (0.39)", "r²SCAN, half a hole": "534.9 (1.06), 538.3 (1.04), 545.6 (0.46)", "LAK, whole hole": "535.1 (1.05), 538.2 (0.86), 545.3 (0.38)"}, "edge_eV": {"r²SCAN, whole hole": 532.24, "r²SCAN, half a hole": 532.15, "LAK, whole hole": 532.24}, "mean_energy_eV": {"r²SCAN, whole hole": 538.58, "r²SCAN, half a hole": 538.93, "LAK, whole hole": 538.52}}, {"O": "atom 137", "neighbours_(and_how_many_O_each_metal_has)": "Ga at 1.83 Å (5 O), In at 2.11 Å (6 O), In at 2.13 Å (5 O)", "initial-state_shift_in_r²SCAN_eV": -0.45, "cross-section_in_Mb_at_every_0.5_eV_from_528_eV": {"r²SCAN, whole hole": "0.00 0.00 0.00 0.00 0.00 0.02 0.06 0.16 0.35 0.59 0.85 1.06 1.06 0.83 0.65 0.58 0.58 0.58 0.63 0.62 0.59 0.65 0.70 0.75 0.75 0.67 0.55 0.47 0.42 0.38 0.33 0.33 0.35 0.37 0.37 0.35 0.33 0.34 0.35 0.37 0.40"}, "peaks_in_eV_(and_Mb)": {"r²SCAN, whole hole": "533.7 (1.09), 537.2 (0.64), 539.7 (0.76), 544.9 (0.37)", "r²SCAN, half a hole": "534.0 (1.05), 536.9 (0.75), 539.9 (0.92)", "LAK, whole hole": "533.8 (1.06), 537.2 (0.63), 539.7 (0.73), 544.9 (0.38)"}, "edge_eV": {"r²SCAN, whole hole": 531.76, "r²SCAN, half a hole": 531.66, "LAK, whole hole": 531.75}, "mean_energy_eV": {"r²SCAN, whole hole": 538.56, "r²SCAN, half a hole": 538.79, "LAK, whole hole": 538.54}}], "mean_spectrum_of_those_atoms": {"cross-section_in_Mb_at_every_0.5_eV_from_528_eV": {"r²SCAN, whole hole": "0.00 0.00 0.00 0.00 0.00 0.01 0.04 0.12 0.24 0.41 0.62 0.81 0.92 0.92 0.91 0.90 0.88 0.85 0.78 0.71 0.67 0.66 0.64 0.65 0.64 0.59 0.52 0.46 0.41 0.37 0.34 0.34 0.37 0.39 0.40 0.39 0.37 0.35 0.34 0.34 0.35", "r²SCAN, half a hole": "0.00 0.00 0.00 0.00 0.01 0.03 0.08 0.15 0.26 0.39 0.52 0.66 0.80 0.91 0.95 0.96 0.98 0.99 0.95 0.87 0.83 0.81 0.82 0.85 0.84 0.79 0.70 0.61 0.53 0.46 0.43 0.44 0.45 0.47 0.47 0.45 0.42 0.40 0.39 0.39 0.39", "LAK, whole hole": "0.00 0.00 0.00 0.00 0.00 0.02 0.05 0.13 0.26 0.44 0.64 0.80 0.89 0.89 0.89 0.89 0.87 0.81 0.74 0.67 0.64 0.63 0.61 0.62 0.61 0.57 0.51 0.45 0.40 0.36 0.33 0.34 0.37 0.39 0.39 0.38 0.36 0.34 0.33 0.33 0.34"}, "peaks_in_eV_(and_Mb)": {"r²SCAN, whole hole": "534.2 (0.93), 545.0 (0.40)", "r²SCAN, half a hole": "536.4 (0.99), 539.7 (0.85), 544.7 (0.47)", "LAK, whole hole": "534.1 (0.90), 544.9 (0.39)"}, "edge_eV": {"r²SCAN, whole hole": 532.02, "r²SCAN, half a hole": 531.96, "LAK, whole hole": 531.96}, "mean_energy_eV": {"r²SCAN, whole hole": 538.63, "r²SCAN, half a hole": 538.94, "LAK, whole hole": 538.58}}, "run_times": ["r²SCAN ground state, with core levels and field gradients, in VASP (168 atoms): 1,280 s on 16 vCPUs (Intel Xeon).", "r²SCAN single point with a core hole, and its absorption at that density, in VASP, 8 runs (168 atoms): 1,417 to 3,496 s each on 16 vCPUs (AMD EPYC, Intel Xeon).", "r²SCAN single point with half a core hole, and its absorption at that density, in VASP, 8 runs (168 atoms): 1,483 to 2,909 s each on 16 vCPUs (AMD EPYC, Intel Xeon).", "LAK single point with a core hole, and its absorption at that density, in VASP, 8 runs (168 atoms): 1,764 to 3,187 s each on 16 vCPUs (AMD EPYC, Intel Xeon).", "LAK ground state, with core levels and field gradients, in VASP (168 atoms): 743 s on 16 vCPUs (Intel Xeon)."]}